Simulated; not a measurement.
{"step": "HCOOH* → HCOO* + H*", "covered_by": "dmpd*, 2 in the cell, or 1.2 a nm²", "abbreviations": {"dmpd": "2,4-dimethylpentadienyl, C7H11"}, "face": "Ru(10-15)", "about": "Part of a network of reactions for the thermal atomic layer deposition of Ru on itself. The slab was cut from the crystal at rev-vdW-DF2's lattice (a = 2.711, c = 4.276 Å), and is 7.2 Å thick, with its lowest 50% of atoms held. It has narrow (0001) terraces, between steps of both close-packed sorts. In rev-vdW-DF2's tests of this slab with Cl, CO and an adatom, a finer k-mesh than the energies' moved an energy of adsorption by up to 0.01 eV (0.6%), a wider cell (where the site was the same) by 0.01 eV (0.6%), and more held layers by 0.13 eV (7.0%), where the percentages are of those energies' mean size.", "method": "Plane-wave PAW DFT in our DFT code. rev-vdW-DF2 made the structures and vibrations, from starts that learned potentials proposed, and r²SCAN+rVV10, optB88-vdW and RPBE are single points on those structures. optB88-vdW is close kin to rev-vdW-DF2, so their agreement shows little. RPBE has no dispersion, so it binds large fragments too weakly, to the slab and to each other. A star marks what is adsorbed. Energies are electronic, with no zero-point energy unless they say so. PET-MAD ran with D3 dispersion. The slab is Ru100, with its lowest 50 atoms held, in a cell of 1.69 nm² by 25 Å, with a dipole correction. Its k-mesh is 2×2 shifted for structures and 2×2 shifted for energies, which are extrapolated from a Gaussian smearing of 0.2 eV. Each energy had a search for lower electronic states. rev-vdW-DF2's also tested for a magnet, and the other methods have spin only where it found one. In a bond or a structure the slab's atoms are marked (s) and the layer's (l), and z is from the slab's highest atom under the layer alone. Atoms count as bonded within 1.22 times the sum of their covalent radii plus 0.1 Å, and hollows of different stacking aren't told apart. Wavenumbers are with the slab held still, so by the reduced mass the stretch of a bond to one of its atoms is too low, by up to about half where that atom is much the lighter. The layer is held still too, so the stretch of a heavy atom's bond to one of its light atoms can be several times too low. The layer's copies are spectators, and whatever the equation names is added to them. Every structure has that same count, which stay whole on the slab but are arranged anew, and its energy is taken against the layer alone, as its own search arranged it, which needn't be the lowest way. What is added can squeeze the spectators into the rest of a small cell, which can cost more than on a wide face at this coverage. Only a metal atom that is added, bare or in a complex, may bond to spectators, and not if one of its ligands is their like. Any other bond to one counts as another species, and so as another step. Whether such a layer would form, or last at a process's temperature, isn't tested here. Each reactant and product is at its lowest found, in a cell of its own with the whole layer.", "the_layer_alone_in_rev-vdW-DF2": {"copies_by_their_bonds": {"C to 1 Ru (×3); C to 2 Ru (×2)": 1, "C to 1 Ru (×2); C to 2 Ru (×3)": 1}}, "search": "The learned potential PET-MAD began 18 scans and 40 guesses with the bonds half made, tried tops in 64 further arrangements of the spectators, and refined the lowest. DFT tried 3 of its lowest paths, and a lower one may exist. Moves between sites, of the spectators too, are taken to be faster than the step.", "known_errors": ["Against 15 barriers of small molecules on Ru, Rh, Ir and NiAl, derived from measurements (three are those of functionals that match molecular beams, one of them RPBE), the mean absolute error was 0.41 eV (46% of the mean size) in rev-vdW-DF2, 0.50 (55%) in r²SCAN+rVV10, 0.35 (39%) in optB88-vdW and 0.16 (18%) in RPBE. On average rev-vdW-DF2 put the 7 from the gas 0.56 eV (77%) too low, the 5 splittings on the surface 0.29 eV (31%) too low and the 3 recombinations 0.28 eV (22%) too high. In rev-vdW-DF2, 29 differences between them of over 0.2 eV (0.87 on average) were 58% off, and 86% had the right sign. So rev-vdW-DF2 missed our pass mark (0.2 eV and 25%, with differences under 50% off and 85% right in sign). RPBE met it. Trends between faces are barely tested. No measured case had a halogen, a precursor or a large ligand, or was on Mo or a silicide.", "That check is of clean faces. Among spectators only two values were checked, water's binding among O on Ru and CO's barrier to burning among O on Rh (with 0.44 of a layer, against the measured 0.5), and the mean absolute error was 0.18 eV (20% of the mean size) in rev-vdW-DF2, 0.33 (37%) in r²SCAN+rVV10, 0.18 (21%) in optB88-vdW and 0.27 (30%) in RPBE. These are too few for a pass.", "A lower arrangement may exist. A fragment that is no step's reactant has seldom had such a start.", "Of 161 random states and tops on covered faces, a search twice as long from another seed found one lower by over 0.1 eV for 29 (18%), by 1.12 eV at most, and only a higher one for 25. It found one for 1 of the 2 that had none.", "In 14 random cases with no spin in the narrower cells, VASP's r²SCAN+rVV10 gave the saddles' heights over their two ends within 0.008 eV of this program's on average (1.0% of their mean size), and 0.04 eV at worst."], "outcome": "The top is a saddle that was converged on DFT's forces, with a negative curvature along its mode. DFT relaxations from its two sides gave the structures before and after it. Those could stop at 0.05 eV/Å, so either may be a shelf and no true minimum.", "top_above_the_reactants_eV": {"covered": {"rev-vdW-DF2": 0.35, "r²SCAN+rVV10": 0.42, "optB88-vdW": 0.4, "RPBE": 0.21, "range": "0.21 eV, 61% of their mean size (0.07 eV without RPBE)"}, "clean": {"rev-vdW-DF2": 0.47, "r²SCAN+rVV10": 0.6, "optB88-vdW": 0.44, "RPBE": 0.38}}, "top_above_the_free_molecule_eV": {"covered": {"rev-vdW-DF2": -0.88, "r²SCAN+rVV10": -1.04, "optB88-vdW": -0.91, "RPBE": -0.22, "range": "0.82 eV, 108% of their mean size (0.16 eV without RPBE)", "signs": "agree"}, "clean": {"rev-vdW-DF2": -0.83, "r²SCAN+rVV10": -1.0, "optB88-vdW": -0.85, "RPBE": -0.14}}, "top_above_the_products_eV": {"covered": {"rev-vdW-DF2": 1.61, "r²SCAN+rVV10": 1.73, "optB88-vdW": 1.72, "RPBE": 1.59, "range": "0.14 eV, 8% of their mean size (0.12 eV without RPBE)"}, "clean": {"rev-vdW-DF2": 1.73, "r²SCAN+rVV10": 1.92, "optB88-vdW": 1.74, "RPBE": 1.72}}, "reaction_energy_eV": {"covered": {"rev-vdW-DF2": -1.26, "r²SCAN+rVV10": -1.32, "optB88-vdW": -1.32, "RPBE": -1.37, "range": "0.11 eV, 8% of their mean size (0.06 eV without RPBE)", "signs": "agree"}, "clean": {"rev-vdW-DF2": -1.26, "r²SCAN+rVV10": -1.32, "optB88-vdW": -1.31, "RPBE": -1.34}}, "rise_of_the_top_from_the_clean_face_eV": {"rev-vdW-DF2": -0.05, "r²SCAN+rVV10": -0.04, "optB88-vdW": -0.06, "RPBE": -0.08, "range": "0.04 eV, of values near zero (0.02 eV without RPBE)", "signs": "agree"}, "rates": {"about": "By transition-state theory, at kT/h over the highest in free energy of the top and the two sides, with no tunnelling, diffusion or count of equivalent paths. Where two fragments meet, a constant is per site, and is to be multiplied by both coverages. The adsorbate's atoms vibrate harmonically on a rigid slab, with imaginary modes and those under 50 cm⁻¹ raised to that, which understates the entropy of what is loosely bound. They leave out the layer's own vibrations and the entropy of its arrangements.", "°C": [200, 300, 400], "forward": {"rev-vdW-DF2_zero_point_change_to_the_top_eV": -0.19, "rev-vdW-DF2_prefactor_over_the_top_at_300_°C_per_s": "4.2e+13", "log10_rate_constant_per_s": {"rev-vdW-DF2": [11.8, 12.2, 12.4], "r²SCAN+rVV10": [11.1, 11.6, 12.0], "optB88-vdW": [11.2, 11.7, 12.1], "RPBE": [13.0, 13.1, 13.1], "range": [1.9, 1.5, 1.1], "range_without_RPBE": [0.7, 0.6, 0.4]}}, "backward": {"rev-vdW-DF2_zero_point_change_to_the_top_eV": -0.09, "rev-vdW-DF2_prefactor_over_the_top_at_300_°C_per_s": "2.4e+13", "log10_rate_constant_per_s": {"rev-vdW-DF2": [-2.9, 0.0, 2.0], "r²SCAN+rVV10": [-4.2, -1.1, 1.1], "optB88-vdW": [-4.1, -1.0, 1.2], "RPBE": [-2.9, -0.1, 1.9], "range": [1.3, 1.1, 0.9], "range_without_RPBE": [1.3, 1.1, 0.9]}}, "from_the_gas": {"about": "Of an ideal gas that is trapped at every collision, and then either leaves or takes this step, on 15 sites a nm². It assumes a free way to where the path begins, which may be a ready hole in the layer, so the real chance may be orders of magnitude lower.", "collisions_per_site_and_s_at_10_Pa": [12000.0, 11000.0, 10000.0], "log10_chance_per_collision_if_the_way_in_is_free": {"rev-vdW-DF2": [0.0, 0.0, 0.0], "r²SCAN+rVV10": [0.0, 0.0, 0.0], "optB88-vdW": [0.0, 0.0, 0.0], "RPBE": [-0.3, -0.7, -1.0], "range": [0.3, 0.7, 1.0], "range_without_RPBE": [0.0, 0.0, 0.0]}}}, "in_rev-vdW-DF2": {"apart": {"HCOOH*": "O to 1 Ru (×2); C to 1 Ru", "H*": "H to 2 Ru", "HCOO*": "O to 1 Ru (×2)"}, "along_the_path": {"before": {"eV_against_the_top_on_the_structures_mesh": -0.16, "parting_O4–H5_Å": 1.04, "bonded": "O to 1 Ru"}, "top": {"eV_against_the_top_on_the_structures_mesh": 0.0, "parting_O4–H5_Å": 1.33, "bonded": "O to 1 Ru"}, "after": {"eV_against_the_top_on_the_structures_mesh": -0.93, "parting_O4–H5_Å": 2.76, "bonded": "O to 1 Ru (×2); H to 3 Ru"}}, "at_the_top": {"bonds_to_the_slab_Å": {"O1–Ru(s)": [2.12]}, "own_bonds_Å": {"O1–C2": 1.26, "C2–H3": 1.11, "C2–O4": 1.27}, "bader_charge_e": -0.4, "bader_charges_e": {"O1": -1.13, "C2": 1.57, "H3": 0.07, "O4": -1.09, "H5": 0.18}, "work_function_eV": {"the_layer_alone": 4.01, "with_it": 3.93}, "wavenumbers_cm-1": "1077i 52 73 100 229 292 303 610 680 913 964 1290 1321 1542 2933", "to_the_nearest_spectators_Å": ["O4–H(l) 2.66", "O4–H(l) 3.03"], "structure_Å": "O1 0.00 0.00 1.95; C2 1.00 -0.26 2.67; H3 0.90 -0.07 3.76; O4 2.12 -0.73 2.28; H5 2.02 -0.94 0.97; Ru(s) 0.11 -0.20 -0.16; H(l) 1.54 -3.31 2.04; H(l) 5.09 -0.20 2.04"}}, "notes": ["Some of the clean face's values are from a cell of another width."], "doubts": ["The barrier to getting through the layer from the gas has no estimate here, and may be what limits this step.", "Some of these results are doubtful; see the notes after them."], "notes_on_the_results": {"doubts": ["In rev-vdW-DF2 1 of 5 starts of HCOOH* on the clean face didn't stay as they were. The lowest of those became COOH* + H*, 0.36 eV below the given state, which may be short-lived."]}, "run_times": ["a search for a fragment's layers with the learned potential PET-MAD (190 atoms): 2,740 s on 16 vCPUs (AMD EPYC).", "anneals by molecular dynamics, and relaxations with a learned potential, and not DFT (136 atoms): 121 s on one shared H100.", "relaxations with a learned potential, and not DFT (136 atoms): 2 s on one shared H100.", "rev-vdW-DF2 relaxation of a slab in our DFT code, 4 runs (136 atoms): 371 to 714 s each on 16 vCPUs (AMD EPYC).", "rev-vdW-DF2 single point on a slab in our DFT code, with a search for lower electronic states, 3 runs (136 to 141 atoms): 202 to 995 s each on 16 vCPUs (AMD EPYC, Intel Xeon).", "a search for a fragment's poses with the learned potential PET-MAD (105 atoms): 786 s on 16 vCPUs (AMD EPYC).", "a search for a step's saddles with the learned potential PET-MAD, 2 runs (105 to 141 atoms): 1,573 to 2,265 s each on 16 vCPUs (AMD EPYC, Intel Xeon).", "a search for a fragment's poses among spectators with the learned potential PET-MAD (141 atoms): 705 s on 16 vCPUs (AMD EPYC).", "rev-vdW-DF2 search for a saddle and its ends in our DFT code, with the learned potential PET-MAD choosing the steps (141 atoms): 2,063 s on 16 vCPUs (AMD EPYC).", "r²SCAN+rVV10 single point on a slab in our DFT code, with a search for lower electronic states, 2 runs (136 to 141 atoms): 353 to 408 s each on 16 vCPUs (AMD EPYC).", "optB88-vdW single point on a slab in our DFT code, with a search for lower electronic states, 2 runs (136 to 141 atoms): 75 to 181 s each on 16 vCPUs (AMD EPYC, Intel Xeon).", "RPBE single point on a slab in our DFT code, with a search for lower electronic states, 2 runs (136 to 141 atoms): 55 to 82 s each on 16 vCPUs (AMD EPYC).", "rev-vdW-DF2 force constants of an adsorbate by finite differences in our DFT code (141 atoms): 1,010 s on 16 vCPUs (AMD EPYC)."]}